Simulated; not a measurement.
{"series": "Mo(C6H6)2* → Mo(cyclo[CCHCHCHCHCH])(C6H6)* + H* (C6H6 is benzene, C6H6), on the clean faces of conductors", "what_changes": "the face", "about": "These values are gathered from the members' own records, and the series may have further members that aren't given here. A pair of members is compared in the methods that have both. The methods disagree on it if two put it in opposite orders, each by more than any stated margin, and it's otherwise too close to tell if one is within that margin. Signs are counted likewise. A percentage is null where the mean size is within the margin. Agreement between methods doesn't show that they're right.", "quantities": [{"quantity": "the reaction's energy, in eV", "methods_and_checks": ["Plane-wave PAW DFT. rev-vdW-DF2 made the structures and vibrations, from starts that learned potentials proposed, and r²SCAN+rVV10, optB88-vdW and RPBE are single points on those structures. optB88-vdW is close kin to rev-vdW-DF2, so their agreement shows little, and RPBE has no dispersion, so it binds large fragments too weakly. A star marks what is adsorbed. Each fragment is alone in its cell on a clean face, where a film that grows is crowded and rough. Energies are electronic, with no zero-point energy unless they say so. Against 9 binding energies of H, O and small molecules on Ru, Rh and Ir, derived from measurements, the mean absolute error was 0.33 eV (29% of the mean size) in rev-vdW-DF2, 0.49 (43%) in r²SCAN+rVV10, 0.33 (29%) in optB88-vdW and 0.29 (25%) in RPBE. In rev-vdW-DF2, all of them were too strong. RPBE's error is mostly that of NH₃ and two alkanes, which it binds too weakly or not at all. In rev-vdW-DF2, 7 differences between them of over 0.2 eV (0.61 on average) were 25% off, and 100% had the right sign. So rev-vdW-DF2 missed our pass mark (0.2 eV and 25%, with differences under 50% off and 85% right in sign). Trends between faces are barely tested. No measured case had a halogen, a precursor or a large ligand, or was on Mo or a compound. In all 26 whole reactions that were checked against tabulated enthalpies (of metal halides, carbonyls and RuO₄), all four methods put the way from the gaseous precursor to the film too far uphill, by a mean 1.6 to 1.9 eV a molecule (47% to 57% of the mean size). Their spread doesn't show this error, and how it's shared among the steps is unknown."], "members": [{"member": "Mo(110)", "note": "Mo(C6H6)2* is taken as it lands from the gas, with no full bond from its Mo to the slab. A form with one may be much lower, and may be the one in which it lands on another face. Mo(cyclo[CCHCHCHCHCH])(C6H6)* has a ring that lies on the slab, and holds its Mo by only one carbon, so it's well on the way to splitting.", "rev-vdW-DF2": -3.58, "r²SCAN+rVV10": -3.86, "optB88-vdW": -3.44, "RPBE": -2.49}, {"member": "Mo(111)", "note": "Mo(C6H6)2* is taken as it lands from the gas, with no full bond from its Mo to the slab. A form with one may be much lower, and may be the one in which it lands on another face. Mo(cyclo[CCHCHCHCHCH])(C6H6)* has a ring that lies on the slab, and holds its Mo by only one carbon, so it's well on the way to splitting.", "rev-vdW-DF2": -3.91, "r²SCAN+rVV10": -4.18, "optB88-vdW": -3.75, "RPBE": -2.92}, {"member": "Mo(321)", "note": "Mo(C6H6)2* has a ring that lies on the slab, and holds its Mo by only one carbon, so it's well on the way to splitting. Mo(cyclo[CCHCHCHCHCH])(C6H6)* has a ring that lies on the slab, and holds its Mo by only one carbon, so it's well on the way to splitting.", "rev-vdW-DF2": -0.98, "r²SCAN+rVV10": -1.06, "optB88-vdW": -1.01, "RPBE": -1.05}, {"member": "Mo₃Si(110)", "note": "Mo(C6H6)2* is taken as it lands from the gas, with no full bond from its Mo to the slab. A form with one may be much lower, and may be the one in which it lands on another face.", "rev-vdW-DF2": -1.42, "r²SCAN+rVV10": -1.4, "optB88-vdW": -1.35, "RPBE": -0.58}, {"member": "Mo₅Si₃(110)", "note": "Mo(C6H6)2* is taken as it lands from the gas, with no full bond from its Mo to the slab. A form with one may be much lower, and may be the one in which it lands on another face.", "rev-vdW-DF2": -1.98, "r²SCAN+rVV10": -2.07, "optB88-vdW": -1.93}, {"member": "hexagonal MoSi₂(10-11)", "note": "Mo(C6H6)2* is taken as it lands from the gas, with no full bond from its Mo to the slab. A form with one may be much lower, and may be the one in which it lands on another face.", "rev-vdW-DF2": -1.66, "r²SCAN+rVV10": -1.92, "optB88-vdW": -1.55, "RPBE": -0.84}, {"member": "tetragonal MoSi₂(110)", "note": "Mo(C6H6)2* is taken as it lands from the gas, with no full bond from its Mo to the slab. A form with one may be much lower, and may be the one in which it lands on another face.", "rev-vdW-DF2": -1.82, "r²SCAN+rVV10": -1.85, "optB88-vdW": -1.84, "RPBE": -1.15}, {"member": "tetragonal MoSi₂(112)", "note": "Mo(C6H6)2* is taken as it lands from the gas, with no full bond from its Mo to the slab. A form with one may be much lower, and may be the one in which it lands on another face.", "rev-vdW-DF2": -1.95, "r²SCAN+rVV10": -2.23, "optB88-vdW": -2.04, "RPBE": -1.79}, {"member": "β-Mo₂N(001)", "note": "Mo(C6H6)2* is taken as it lands from the gas, with no full bond from its Mo to the slab. A form with one may be much lower, and may be the one in which it lands on another face. Mo(cyclo[CCHCHCHCHCH])(C6H6)* has a ring that lies on the slab, and holds its Mo by only one carbon, so it's well on the way to splitting.", "rev-vdW-DF2": -2.91, "r²SCAN+rVV10": -3.24, "optB88-vdW": -2.89, "RPBE": -1.77}]}, {"quantity": "the barrier, as the rise from the reactants to the highest of them, the top and the products, in eV", "methods_and_checks": ["Plane-wave PAW DFT. rev-vdW-DF2 made the structures and vibrations, from starts that learned potentials proposed, and r²SCAN+rVV10, optB88-vdW and RPBE are single points on those structures. optB88-vdW is close kin to rev-vdW-DF2, so their agreement shows little, and RPBE has no dispersion, so it binds large fragments too weakly. A star marks what is adsorbed. Each fragment is alone in its cell on a clean face, where a film that grows is crowded and rough. Energies are electronic, with no zero-point energy unless they say so. Against 15 barriers of small molecules on Ru, Rh, Ir and NiAl, derived from measurements (three are those of functionals that match molecular beams, one of them RPBE), the mean absolute error was 0.41 eV (46% of the mean size) in rev-vdW-DF2, 0.50 (55%) in r²SCAN+rVV10, 0.35 (39%) in optB88-vdW and 0.16 (18%) in RPBE. On average rev-vdW-DF2 put the 7 from the gas 0.56 eV (77%) too low, the 5 splittings on the surface 0.29 eV (31%) too low and the 3 recombinations 0.28 eV (22%) too high. In rev-vdW-DF2, 29 differences between them of over 0.2 eV (0.87 on average) were 58% off, and 86% had the right sign. So rev-vdW-DF2 missed our pass mark (0.2 eV and 25%, with differences under 50% off and 85% right in sign). RPBE met it. Trends between faces are barely tested. No measured case had a halogen, a precursor or a large ligand, or was on Mo or a silicide. In all 26 whole reactions that were checked against tabulated enthalpies (of metal halides, carbonyls and RuO₄), all four methods put the way from the gaseous precursor to the film too far uphill, by a mean 1.6 to 1.9 eV a molecule (47% to 57% of the mean size). Their spread doesn't show this error, and how it's shared among the steps is unknown."], "members": [{"member": "Mo(110)", "note": "Mo(C6H6)2* is taken as it lands from the gas, with no full bond from its Mo to the slab. A form with one may be much lower, and may be the one in which it lands on another face. Mo(cyclo[CCHCHCHCHCH])(C6H6)* has a ring that lies on the slab, and holds its Mo by only one carbon, so it's well on the way to splitting.", "rev-vdW-DF2": 0.67, "r²SCAN+rVV10": 0.72, "optB88-vdW": 0.69, "RPBE": 0.71}, {"member": "Mo(111)", "note": "Mo(C6H6)2* is taken as it lands from the gas, with no full bond from its Mo to the slab. A form with one may be much lower, and may be the one in which it lands on another face. Mo(cyclo[CCHCHCHCHCH])(C6H6)* has a ring that lies on the slab, and holds its Mo by only one carbon, so it's well on the way to splitting.", "rev-vdW-DF2": 0.54, "r²SCAN+rVV10": 0.61, "optB88-vdW": 0.56, "RPBE": 0.63}, {"member": "Mo(321)", "note": "Mo(C6H6)2* has a ring that lies on the slab, and holds its Mo by only one carbon, so it's well on the way to splitting. Mo(cyclo[CCHCHCHCHCH])(C6H6)* has a ring that lies on the slab, and holds its Mo by only one carbon, so it's well on the way to splitting. ", "rev-vdW-DF2": 0.36, "r²SCAN+rVV10": 0.31, "optB88-vdW": 0.52, "RPBE": 0.68}, {"member": "Mo₃Si(110)", "note": "Mo(C6H6)2* is taken as it lands from the gas, with no full bond from its Mo to the slab. A form with one may be much lower, and may be the one in which it lands on another face. ", "rev-vdW-DF2": 0.62, "r²SCAN+rVV10": 0.68, "optB88-vdW": 0.7, "RPBE": 1.02}, {"member": "Mo₅Si₃(110)", "note": "Mo(C6H6)2* is taken as it lands from the gas, with no full bond from its Mo to the slab. A form with one may be much lower, and may be the one in which it lands on another face.", "rev-vdW-DF2": 0.72, "r²SCAN+rVV10": 0.8, "optB88-vdW": 0.85, "RPBE": 1.42}, {"member": "hexagonal MoSi₂(10-11)", "note": "Mo(C6H6)2* is taken as it lands from the gas, with no full bond from its Mo to the slab. A form with one may be much lower, and may be the one in which it lands on another face.", "r²SCAN+rVV10": 1.23, "optB88-vdW": 1.24, "RPBE": 1.83}, {"member": "tetragonal MoSi₂(110)", "note": "Mo(C6H6)2* is taken as it lands from the gas, with no full bond from its Mo to the slab. A form with one may be much lower, and may be the one in which it lands on another face.", "rev-vdW-DF2": 0.39, "r²SCAN+rVV10": 0.45, "optB88-vdW": 0.45, "RPBE": 0.61}, {"member": "tetragonal MoSi₂(112)", "note": "On the lowest proposed path DFT found no saddle, and its start relaxed straight to the products. Mo(C6H6)2* is taken as it lands from the gas, with no full bond from its Mo to the slab. A form with one may be much lower, and may be the one in which it lands on another face. ", "rev-vdW-DF2": 0.56, "r²SCAN+rVV10": 0.47, "optB88-vdW": 0.62, "RPBE": 0.61}, {"member": "β-Mo₂N(001)", "note": "Mo(C6H6)2* is taken as it lands from the gas, with no full bond from its Mo to the slab. A form with one may be much lower, and may be the one in which it lands on another face. Mo(cyclo[CCHCHCHCHCH])(C6H6)* has a ring that lies on the slab, and holds its Mo by only one carbon, so it's well on the way to splitting.", "rev-vdW-DF2": 0.28, "r²SCAN+rVV10": 0.28, "optB88-vdW": 0.3, "RPBE": 0.35}]}]}